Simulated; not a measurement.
{"formula": "SrSnO3", "space_group": "Pm-3m", "property": "point defect", "of": {"defect": "Sn vacancy"}, "method": {"name": "r²SCAN supercell at one k-point, searched from several starting structures in PBEsol, corrected for its size, and set against HSE06's band edges", "program": "VASP 6.6.1, with our DFT code for the band edges and the permittivity, and pydefect 0.10.1 for the correction", "known_error": "This sort of defect wasn't checked systematically, but donors' levels deeper than 0.1 eV were 0.4 eV from measured ones on average, and anion vacancies' 0.6 eV; formation energies were 0.5 eV off for Schottky and Frenkel pairs, nearly all in halides, and a like calculation of neutral oxygen vacancies was 0.8 eV off."}, "notes": ["Charges from +2 to −4 were calculated, in a supercell of 60 atoms whose images lie 9.9 Å apart. There, at one mean-value k-point, away from Γ, VASP relaxed seven defect structures with PBEsol, and then, with r²SCAN, the best at each charge that the defect held. A relaxation stops, often at its first step in the second functional, once it is predicted to gain under 4 meV more in the first or 8 meV in the second, and that gain is counted. One that runs out of steps may have up to 50 meV left. The size correction (after Kumagai and Oba) uses a static permittivity of 40.", "The remaining notes are on the crystal's structure and ground state.", "The gap of an oxide of Zn, Cd, In or tetravalent Sn in r²SCAN is often half the real one."], "caution": "Some of these results are doubtful; see the notes after them.", "values": {"stable_charges": null, "transition_levels": null, "formation_energy_with_fermi_level_at_valence_band_top_eV": null, "formation_energy_with_fermi_level_in_mid_gap_eV": null}, "structure": {"cell": {"a": 4.06}, "sites": [["Sr", "1a", 0, 0, 0], ["Sn", "1b", 0.5, 0.5, 0.5], ["O", "3c", 0, 0.5, 0.5]], "relaxed_in": "r²SCAN", "starting_structure": "a calculated one from the Materials Project"}, "ground_state": {"method": "r²SCAN", "program": "our DFT code", "energy_above_hull_meV_per_atom": 35, "magnetic_order": "none"}, "notes_on_the_results": {"notes": ["The band edges are HSE06's, by our DFT code, 3.2 eV apart. Aligned by the mean electrostatic potential, HSE06's valence-band top lies 0.81 eV below r²SCAN's, and its conduction-band bottom 0.11 eV above r²SCAN's, whose gap is 2.23 eV with the supercell's settings. These values leave out spin–orbit coupling, which hardly changes the ground state's gap. Unless it is said below, a deep level stays put while those edges move, so its depth changes by that edge's shift.", "The defect's levels aren't settled, since at a charge of −2 and −4 the whole cell rearranged. Started from the same rearrangement, the perfect supercell falls by 2.28 eV in PBEsol, so at the search's rough settings the crystal itself isn't stable.", "These further numbers aren't settled. States at a charge of −2 and −4 aren't counted, since the whole cell rearranged. If they are counted, then by r²SCAN's own states, at −2 and −4, (−2/−4) lies 1.14 eV above the valence-band top. A rearranged cell's energy may include the 2.28 eV that the perfect supercell gains too. The formation energy in mid-gap is then 4.21 eV, under the conditions of growth that favour the defect most.", "The remaining notes are on the crystal's structure and ground state.", "The crystal lies 35 meV per atom above another structure of this formula, a measured one (COD 9014162) in space group Pnma."]}, "run_times": {"this_property": ["Our DFT code, r²SCAN single point (5 atoms, 128 k-points): 3 s on 4 vCPUs (AMD EPYC).", "Our DFT code, HSE06 single point (5 atoms, 128 k-points): 6 s on 16 vCPUs (AMD EPYC).", "Our DFT code, r²SCAN single point with band energies (5 atoms, 256 k-points, bands at 4 k-points): 5 s on 4 vCPUs (AMD EPYC).", "Our DFT code, r²SCAN DFPT Γ-point phonons, permittivity and Born charges with their ground state (5 atoms, 128 k-points, further k-points of its own for the field's response): 15 s on 4 vCPUs (AMD EPYC).", "pydefect, finite-size charge corrections, 8 runs: 2 s each on 4 vCPUs, summing to 16 s.", "Its runs, timed or not, include those on the perfect crystal, and any on an element, but not those behind its hull of competing phases."]}}